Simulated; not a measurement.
{"formula": "LaBi3Te6", "space_group": "P2_1/m", "property": "point defect", "of": {"defect": "Zr on La's site"}, "method": {"name": "HSE06 supercell at one k-point, with the atoms held where r²SCAN+rVV10 left them after a search in PBEsol, and corrected for its size", "program": "VASP 6.6.1, with our DFT code for the band gap and the permittivities, and pydefect 0.10.1 for the correction"}, "notes": ["Charges from +2 to −1 were calculated, in a supercell of 60 atoms whose images lie 13.1 Å apart. There, at one mean-value k-point, away from Γ, VASP relaxed twelve defect structures with PBEsol, and then, with r²SCAN+rVV10, the best at each charge that the defect held. A relaxation stops, often at its first step in the second functional, once it is predicted to gain under 4 meV more in the first or 8 meV in the second, and that gain is counted. One that runs out of steps may have up to 50 meV left. The size correction (after Kumagai and Oba) uses a static permittivity of 25 to 43 by axis.", "Only the nearest neighbours are listed, so longer bonds may be left out.", "The remaining notes are on the crystal's structure and ground state.", "The ground state's band edges weren't searched for again with spin–orbit coupling, so its gap with that may be too wide. The ground state's two gaps alone don't show whether spin–orbit coupling has inverted the bands.", "Without spin–orbit coupling, the gap in r²SCAN+rVV10 of a compound of Pb, Bi or Po can be far wider than the real one, as it is in PbTe and Bi₂Te₃.", "With spin–orbit coupling a gap in r²SCAN+rVV10 is usually too narrow, unless the bands are inverted, so it needn't be nearer the real one than the gap without."], "caution": "Some of these results are doubtful; see the notes after them.", "structure": {"cell": {"a": 13.141, "b": 4.403, "c": 13.132, "beta": 110.34}, "sites": [["La", "2e", 0.1959, 0.25, 0.0437], ["Bi", "2e", 0.3423, 0.25, 0.4501], ["Bi", "2e", 0.6028, 0.25, 0.1483], ["Bi", "2e", 0.9598, 0.25, 0.6953], ["Te", "2e", 0.1217, 0.25, 0.4759], ["Te", "2e", 0.2342, 0.25, 0.8005], ["Te", "2e", 0.5626, 0.25, 0.3862], ["Te", "2e", 0.6011, 0.25, 0.9201], ["Te", "2e", 0.7577, 0.25, 0.7478], ["Te", "2e", 0.9721, 0.25, 0.1081]], "relaxed_in": "r²SCAN+rVV10", "starting_structure": "a calculated one from the Alexandria database"}, "values": {"host_band_gap_eV": 1.13, "stable_charges": [1, 0], "transition_levels": [{"charges": "+1/0", "above_valence_band_eV": 0.95, "below_conduction_band_eV": 0.18}]}, "ground_state": {"method": "r²SCAN+rVV10", "program": "our DFT code", "energy_above_hull_meV_per_atom": 27, "magnetic_order": "none"}, "notes_on_the_results": {"notes": ["VASP then ran HSE06 on four of the defect's structures and on the perfect cell, with the atoms held. Those are the states that were stable in r²SCAN or might become so, with any other spin that lay lowest in PBEsol but that neither of the two could hold, and the hybrid hasn't tested any other charge. The valence-band top is the perfect cell's highest level, moved by r²SCAN's step from its k-point to the true top, and the gap of 1.1 eV is HSE06's by our DFT code. These values leave out spin–orbit coupling, which narrows the ground state's gap by 0.79 eV.", "As the Fermi level rises through the gap, the defect's charge goes from +1 to 0. (+1/0) lies 0.95 eV above the valence-band top and 0.18 eV below the conduction-band bottom. No negative state was found to be stable in the gap (though the crossing (0/−1) lies only 0.14 eV inside the conduction band).", "Counting from the valence-band top, the study from r²SCAN+rVV10's energies, in the same gap, has (+1/0) at 0.89 eV.", "At a charge of +1, it has 8 Te at 3.01 to 3.19 Å, where La had 8 Te at 3.26 to 3.40 Å. At a charge of 0, with one unpaired electron and 72% of the atoms' spin on one Zr, it has 8 Te at 3.07 to 3.20 Å, where La had 8 Te at 3.26 to 3.40 Å.", "Where Zr has a partly filled d or f shell, its levels are less sure, since its structures and spins come from semilocal functionals, and a hybrid too can misplace such a shell. At a charge of −1 the extra electrons spread widely from each of the search's usual starting structures that settled in PBEsol, whose conduction band lies too low. So four distorted starting structures were relaxed again at a k-point where that band lies 0.13 eV higher. None gave a settled structure with those electrons localised in the gap. A DX centre isn't ruled out."], "on_the_method": {"known_error": "Twenty donors' levels were 0.13 eV from measured ones on average, but the eight deeper than 0.1 eV were 0.3 off and the worst 1.2."}}, "run_times": {"this_property": ["Our DFT code, r²SCAN single point (20 atoms, 18 k-points): 17 s on 4 vCPUs (AMD EPYC).", "Our DFT code, r²SCAN single point (20 atoms, 56 k-points): 16 s on 16 vCPUs (AMD EPYC).", "Our DFT code, r²SCAN single point with band energies, 4 runs (20 atoms): from 13 s (36 k-points, bands at 4 k-points) to 28 s (18 k-points, bands at 45 k-points) on 16 vCPUs (AMD EPYC), summing to 90 s.", "Our DFT code, HSE06 single point with band energies (20 atoms, 18 k-points, bands at 3 k-points): 6.2 min on 32 vCPUs (AMD EPYC).", "Our DFT code, r²SCAN DFPT Γ-point phonons, permittivity and Born charges with their ground state (20 atoms, 36 k-points, 256-point k-mesh for the field's response in a reduced basis): 54 min on 16 vCPUs (AMD EPYC).", "Our DFT code, r²SCAN DFPT permittivity and Born charges with their ground state (20 atoms, 140 k-points, further k-points of its own for the field's response): 6.6 min on 16 vCPUs (AMD EPYC).", "pydefect, finite-size charge corrections, 17 runs: 2 to 4 s each on 4 vCPUs (Intel Xeon), summing to 39 s.", "Its runs, timed or not, include those on the perfect crystal, and the semilocal search for the defect's structures."]}}